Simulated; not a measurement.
{"formula": "RhZn15", "space_group": "P-6m2", "property": "plasma frequency and Fermi velocity", "method": {"name": "r²SCAN", "program": "The DFT code and BoltzTraP2 26.3.1", "known_error": "In our tests on 28 metals, its plasma frequencies missed the measured ones by 13% in the median and were mostly too high, most of all in the magnets Fe and FeSn, at 1.7 and 2.6 times the measured."}, "notes": ["BoltzTraP2 interpolated the bands from 488 irreducible k-points. The sums over the Fermi surface are at 300 K, without spin–orbit coupling. The plasma frequency is Drude's, unscreened. All electrons are taken to have one mean free path λ, which isn't calculated. Correlations that make electrons heavier are left out."], "values": {"plasma_frequency_eV": 6.16, "rms_fermi_velocity_1e5_m_per_s": 9.83, "resistivity_times_mean_free_path_1e-16_ohm_m2": 13.6, "lowest_plasma_frequency_eV": 6.15, "highest_plasma_frequency_eV": 6.19, "resistivity_times_mean_free_path_along_best_axis_1e-16_ohm_m2": 12.9, "resistivity_times_mean_free_path_along_worst_axis_1e-16_ohm_m2": 13.9}, "structure": {"cell": {"a": 5.468, "c": 8.575}, "sites": [["Rh", "1a", 0, 0, 0], ["Zn", "1b", 0, 0, 0.5], ["Zn", "2h", "1/3", "2/3", 0.2558], ["Zn", "3j", 0.4977, 0.5023, 0], ["Zn", "3k", 0.5016, 0.4984, 0.5], ["Zn", "6n", 0.8345, 0.1655, 0.2475]], "relaxed_in": "r²SCAN", "starting_structure": "a calculated one from the Alexandria database"}, "ground_state": {"method": "r²SCAN", "program": "dft", "energy_above_hull_meV_per_atom": 18, "magnetic_order": "none"}, "notes_on_the_results": {"notes": ["The plasma frequency is 6.15 eV in the ab plane and 6.19 along c, with a root mean square of 6.16. On their own k-mesh, these sums have 0.21 states per eV and atom at the Fermi level.", "The resistivity times λ is 13.9 × 10⁻¹⁶ Ω m² in the ab plane and 12.9 along c, with a harmonic mean of 13.6."]}, "run_times": {"this_property": ["r²SCAN single point with band energies, 7 runs (16 atoms, 245 k-points): from 13 s (bands at 48 k-points) to 48 s (bands at 320 k-points) on 16 vCPUs (AMD EPYC), summing to 3.9 min.", "BoltzTraP2, band interpolation and Boltzmann transport, 4 runs (16 atoms): from 14 s (6 bands, 48 irreducible k-points) to 16 s (7 bands, 198 irreducible k-points) on 4 vCPUs (AMD EPYC), summing to 60 s.", "Together these used 66 vCPU-minutes."]}}